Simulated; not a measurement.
{"material": "amorphous As₇Ge₇Te₆₃S₂₃", "nominal_atomic_percent": {"As": 7.0, "Ge": 7.0, "S": 23.0, "Te": 63.0}, "how_its_cells_were_made": "A learned potential (a NEP) cooled 6 melts of about 100 atoms (starting temperature 1200 K) at 0.7 K/ps, under 0.3 GPa, and another, PET-MAD, annealed them. VASP, in r²SCAN+rVV10 without spin, then relaxed each glass's atoms and volume at 0 K. The melts were cooled under a load, which was chosen to bring six trial glasses near their measured densities. So fast a quench leaves more disorder than a real glass has, and the composition may really crystallise or unmix.", "caution": "Some of these results are doubtful; see the notes after them.", "cell": "Number 1 of 6. One cell's values scatter about the glass's.", "atoms_in_the_cell": {"As": 6, "Ge": 7, "S": 23, "Te": 62}, "structure": {"method": "A learned potential's quench, last relaxed in r²SCAN+rVV10 by our DFT code.", "cubic_cell_side_angstrom": 14.838, "positions_angstrom": {"As": [[14.19, 11.82, 4.6], [3.65, 4.71, 1.49], [12.64, 9.16, 6.24], [9.37, 2.26, 2.38], [5.25, 0.52, 13.87], [14.75, 3.32, 5.69]], "Ge": [[6.32, 7.07, 2.8], [12.25, 11.75, 8.05], [9.41, 13.7, 2.69], [4.27, 1.37, 2.08], [9.24, 5.6, 3.58], [9.29, 11.27, 1.05], [2.2, 1.98, 4.13]], "S": [[8.12, 0.58, 3.27], [9.73, 6.57, 1.64], [5.79, 9.23, 2.72], [13.24, 2.3, 2.74], [11.4, 11.39, 10.06], [9.75, 13.41, 0.48], [13.38, 9.79, 4.14], [8.32, 11.78, 3.02], [14.01, 10.37, 7.61], [10.98, 10.79, 6.47], [5.23, 3.12, 1.07], [5.2, 14.42, 1.14], [2.03, 1.46, 1.96], [0.52, 1.11, 5.28], [7.77, 7.04, 4.51], [12.77, 13.87, 7.65], [4.4, 1.43, 4.33], [7.96, 3.75, 3.35], [5.37, 10.88, 6.14], [4.53, 5.79, 3.3], [11.19, 10.27, 1.52], [1.88, 4.08, 4.76], [7.86, 10.13, 14.61]], "Te": [[2.23, 8.31, 3.91], [12.42, 3.71, 8.57], [5.57, 10.39, 10.65], [9.65, 5.71, 7.67], [10.07, 2.7, 11.29], [2.61, 0.66, 13.53], [14.19, 5.9, 13.84], [9.97, 1.27, 7.37], [1.12, 6.27, 11.52], [6.2, 13.14, 12.79], [14.74, 13.94, 9.18], [0.99, 10.08, 10.28], [5.03, 13.24, 5.53], [2.83, 13.93, 10.79], [3.42, 11.99, 8.79], [11.55, 13.48, 11.44], [13.44, 6.46, 3.11], [8.01, 10.54, 9.39], [4.42, 6.32, 14.33], [7.02, 7.0, 8.41], [3.61, 4.98, 8.31], [13.72, 8.69, 11.54], [7.48, 6.32, 0.6], [0.64, 7.33, 6.25], [2.09, 7.69, 8.57], [13.42, 12.51, 13.24], [8.92, 13.51, 6.83], [3.82, 9.01, 1.35], [5.05, 7.61, 10.44], [4.99, 4.24, 12.44], [12.24, 10.17, 14.14], [2.41, 3.87, 11.39], [3.51, 2.2, 7.78], [7.05, 3.47, 9.48], [1.93, 10.98, 4.98], [6.72, 14.16, 8.39], [2.3, 12.6, 13.32], [11.19, 5.22, 5.25], [5.44, 5.89, 6.44], [7.78, 14.58, 11.04], [0.3, 3.37, 14.51], [12.19, 4.29, 1.96], [14.16, 12.94, 2.23], [5.02, 1.54, 10.02], [7.69, 10.52, 6.56], [7.74, 2.88, 6.89], [8.62, 3.95, 13.33], [1.37, 11.4, 1.18], [0.67, 7.08, 1.25], [13.01, 6.28, 9.89], [1.93, 13.71, 7.19], [8.29, 1.68, 14.8], [14.2, 2.01, 12.32], [11.66, 1.74, 4.76], [3.37, 12.46, 3.14], [10.86, 7.83, 8.97], [7.51, 7.17, 12.03], [0.29, 3.36, 8.29], [2.7, 9.76, 12.41], [9.05, 9.33, 12.6], [11.66, 1.39, 13.21], [11.53, 13.87, 4.23]]}}, "density": {"method": "The volume that VASP's r²SCAN+rVV10 gave after the learned potential's quench.", "known_error": "It was about 4% under the measured density in 32 chalcogenide glasses and films.", "g_per_cm3": 4.88}, "thermal_conductivity": {"method": "Calculated by the harmonic theory of Allen and Feldman, in r²SCAN+rVV10 without spin, by our plane-wave PAW DFT code. That relaxed the cell's atoms again at its volume, to 0.003 eV/Å, and found its force constants by perturbation theory, at 300 eV and Γ. They were interpolated to 4×4×4 wavevectors. The long-ranged forces of the Born charges are left out in this cell, where the filled and empty levels at that k-point, which may be a defect's, lie within 0.5 eV, and the levels there are smeared by 0.05 eV. A mode's diffusivity sums its couplings to the others by the heat flux, and we gave that sum's delta function a Gaussian's standard deviation of 0.33 meV, which is four spacings of the lower half of the modes. The modes have Bose–Einstein statistics, and the structure is frozen at every temperature. Anharmonicity, the long free paths of sound waves, any electrons' heat and a film's interfaces are left out.", "known_error": "It usually reads low, and it failed its check on changes. For about 35 chalcogenide glasses and films at room temperature, it gave a median of about 0.75 of the measured value, and 0.6 to 1.15 for eight in ten. Most bulk selenides read about 0.7, as did Ge₂Sb₂Te₅, the best-measured film, while one laboratory's films and two Te-rich glasses mostly read high. It followed the changes among bulk Ge–Ga–Se glasses, but among like tellurides it did worse than assuming none. Other temperatures are unchecked, and many such glasses soften or crystallise below 600 K.", "at_300_k_w_per_m_k": 0.133, "along_x_y_and_z_at_300_k_w_per_m_k": [0.129, 0.132, 0.137], "by_temperature_w_per_m_k": {"100 K": 0.125, "150 K": 0.13, "200 K": 0.131, "250 K": 0.132, "300 K": 0.133, "400 K": 0.133, "500 K": 0.134, "600 K": 0.134}}, "notes_on_the_results": {"caution": ["Some or all of this glass's cells have partly unmixed, into domains about as wide as a cell. So the values can depend on the cell's size, and needn't be a uniform glass's. "]}, "run_times": ["r²SCAN+rVV10 relaxation, perturbation theory and Allen–Feldman sums in our DFT code (98 atoms): 1,102 s on 16 vCPUs (AMD EPYC)."]}